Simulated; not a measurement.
{"formula": "SrMg4Si2", "space_group": "P4_2/mnm", "property": "plasma frequency and Fermi velocity", "method": {"name": "r²SCAN", "program": "The DFT code and BoltzTraP2 26.3.1", "known_error": "In our tests on 28 metals, its plasma frequencies missed the measured ones by 13% in the median and were mostly too high, most of all in the magnets Fe and FeSn, at 1.7 and 2.6 times the measured."}, "notes": ["BoltzTraP2 interpolated the bands from 80 irreducible k-points. The sums over the Fermi surface are at 300 K, without spin–orbit coupling. The plasma frequency is Drude's, unscreened. All electrons are taken to have one mean free path λ, which isn't calculated. Correlations that make electrons heavier are left out."], "values": {"plasma_frequency_eV": 2.92, "rms_fermi_velocity_1e5_m_per_s": 4.65, "resistivity_times_mean_free_path_1e-16_ohm_m2": 29.2, "lowest_plasma_frequency_eV": 2.6, "highest_plasma_frequency_eV": 3.07, "resistivity_times_mean_free_path_along_best_axis_1e-16_ohm_m2": 28.1, "resistivity_times_mean_free_path_along_worst_axis_1e-16_ohm_m2": 31.7}, "structure": {"cell": {"a": 8.545, "c": 4.325}, "sites": [["Sr", "2a", 0, 0, 0], ["Mg", "8i", 0.1652, 0.5881, 0], ["Si", "4f", 0.2861, 0.2861, 0]], "relaxed_in": "r²SCAN", "starting_structure": "a calculated one from the Alexandria database"}, "ground_state": {"method": "r²SCAN", "program": "dft", "energy_above_hull_meV_per_atom": 33, "magnetic_order": "none"}, "notes_on_the_results": {"notes": ["The plasma frequency is 3.07 eV in the ab plane and 2.60 along c, with a root mean square of 2.92. On their own k-mesh, these sums have 0.34 states per eV and atom at the Fermi level.", "The resistivity times λ is 28.1 × 10⁻¹⁶ Ω m² in the ab plane and 31.7 along c, with a harmonic mean of 29.2."]}, "run_times": {"this_property": ["r²SCAN single point with band energies, 3 runs (14 atoms, 160 k-points): from 7 s (bands at 36 k-points) to 17 s (bands at 320 k-points) on 16 vCPUs (AMD EPYC), summing to 33 s.", "BoltzTraP2, band interpolation and Boltzmann transport, 2 runs (14 atoms, 6 bands): 5 s (36 irreducible k-points) and 5 s (80 irreducible k-points) on 4 vCPUs (AMD EPYC).", "Together these used 9.5 vCPU-minutes."]}}